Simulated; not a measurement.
{"formula": "La5Pd5Pt2", "space_group": "C2/m", "property": "plasma frequency and Fermi velocity", "method": {"name": "r²SCAN", "program": "The DFT code and BoltzTraP2 26.3.1", "known_error": "In our tests on 28 metals, its plasma frequencies missed the measured ones by 13% in the median and were mostly too high, most of all in the magnets Fe and FeSn, at 1.7 and 2.6 times the measured."}, "notes": ["BoltzTraP2 interpolated the bands from 1574 irreducible k-points. The sums over the Fermi surface are at 300 K, without spin–orbit coupling. The plasma frequency is Drude's, unscreened. All electrons are taken to have one mean free path λ, which isn't calculated. Correlations that make electrons heavier are left out."], "structure": {"cell": {"a": 15.846, "b": 4.143, "c": 11.437, "beta": 129.81}, "sites": [["La", "2a", 0, 0, 0], ["La", "4i", 0.1032, 0, 0.4148], ["La", "4i", 0.2047, 0, 0.8246], ["Pd", "2d", 0, 0.5, 0.5], ["Pd", "4i", 0.2758, 0, 0.3378], ["Pd", "4i", 0.4193, 0, 0.1455], ["Pt", "4i", 0.3665, 0, 0.7472]], "relaxed_in": "r²SCAN", "starting_structure": "a calculated one from the Alexandria database"}, "values": {"plasma_frequency_eV": 2.79, "rms_fermi_velocity_1e5_m_per_s": 3.35, "resistivity_times_mean_free_path_1e-16_ohm_m2": 22.6, "lowest_plasma_frequency_eV": 2.5, "highest_plasma_frequency_eV": 2.99, "resistivity_times_mean_free_path_along_best_axis_1e-16_ohm_m2": 19.3, "resistivity_times_mean_free_path_along_worst_axis_1e-16_ohm_m2": 27.2}, "ground_state": {"method": "r²SCAN", "program": "dft", "energy_above_hull_meV_per_atom": 78, "magnetic_order": "none"}, "notes_on_the_results": {"notes": ["The plasma frequency is 2.99 eV along a, 2.87 along b and 2.50 normal to the ab plane, with a root mean square of 2.79. On their own k-mesh, these sums have 0.64 states per eV and atom at the Fermi level.", "The resistivity times λ is 19.3 × 10⁻¹⁶ Ω m² along a, 22.6 along b and 27.2 normal to the ab plane, with a harmonic mean of 22.6."]}, "run_times": {"this_property": ["r²SCAN single point with band energies, 8 runs (12 atoms, 180 k-points): from 30 s (bands at 88 k-points) to 72 s (bands at 787 k-points) on 16 vCPUs (Intel Xeon), summing to 5.8 min.", "BoltzTraP2, band interpolation and Boltzmann transport, 4 runs (12 atoms, 7 bands): from 3 s (88 irreducible k-points) to 9 s (1,574 irreducible k-points) on 4 vCPUs (AMD EPYC), summing to 18 s.", "Together these used 95 vCPU-minutes."]}}